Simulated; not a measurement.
{"formula": "W2MoSe2S4", "space_group": "P3m1", "property": "band gap", "method": {"name": "HSE06, without phonons or spin–orbit coupling, but for the values that name the coupling", "program": "dft", "known_error": "In our tests on 150 semiconductors to which it gave 1 to 4 eV, HSE06 missed the measured gap by 0.3 eV on average, and was up to about 1 eV too narrow in ionic ones."}, "notes": ["The change that spin–orbit coupling makes to the gap is from HSE06 made self-consistent with it."], "values": {"band_gap_eV": 1.45, "gap_type": "indirect", "valence_top_at": "A", "conduction_bottom_at": "K", "least_direct_gap_eV": 1.58, "least_direct_gap_at": "H", "band_gap_with_spin_orbit_eV": 1.41, "gap_type_with_spin_orbit": "indirect, but nearly direct", "least_direct_gap_with_spin_orbit_eV": 1.43}, "structure": {"cell": {"a": 3.21, "c": 19.653}, "sites": [["W", "1a", 0, 0, 0], ["W", "1b", "1/3", "2/3", 0.3163], ["Mo", "1a", 0, 0, 0.6433], ["Se", "1b", "1/3", "2/3", 0.5572], ["Se", "1b", "1/3", "2/3", 0.7293], ["S", "1a", 0, 0, 0.2375], ["S", "1a", 0, 0, 0.3951], ["S", "1b", "1/3", "2/3", 0.0788], ["S", "1b", "1/3", "2/3", 0.9212]], "relaxed_in": "r²SCAN+rVV10", "starting_structure": "a calculated one from the Alexandria database"}, "ground_state": {"method": "r²SCAN+rVV10", "program": "dft", "energy_above_hull_meV_per_atom": 20, "band_gap_eV": 1.08, "band_gap_with_spin_orbit_eV": 1.04, "magnetic_order": "none"}, "run_times": {"this_property": ["HSE06 single point with band energies, 2 runs (9 atoms, bands at 3 k-points): 14 s (25 k-points) and 51 s (144 k-points) on 16 vCPUs (AMD EPYC).", "HSE06+SOC single point with band energies (9 atoms, 25 k-points, bands at 3 k-points): 2.0 min on 16 vCPUs (AMD EPYC).", "Together these used 49 vCPU-minutes."]}}